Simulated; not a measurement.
{"formula": "Ru2Si", "space_group": "Pnma", "property": "band gap", "method": {"name": "HSE06, without phonons or spin–orbit coupling", "program": "dft", "known_error": "In our tests HSE06 closed several narrow gaps, of up to 0.3 eV, and an optical one of 0.75 eV. A zero can also be false where the real crystal has a lower symmetry."}, "structure": {"cell": {"a": 5.263, "b": 4.004, "c": 7.394}, "sites": [["Ru", "4c", 0.0142, 0.25, 0.2124], ["Ru", "4c", 0.1671, 0.25, 0.5651], ["Si", "4c", 0.2003, 0.25, 0.9021]], "relaxed_in": "r²SCAN", "starting_structure": "a calculated one from the Materials Project"}, "values": {"band_gap_eV": 0.0}, "ground_state": {"method": "r²SCAN", "program": "dft", "energy_above_hull_meV_per_atom": 39, "band_gap_eV": 0.0, "magnetic_order": "none"}, "run_times": {"this_property": ["HSE06 single point with band energies (12 atoms, 108 k-points, bands at 8 k-points): 98 s on 16 vCPUs (AMD EPYC)."]}}